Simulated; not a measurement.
{"material": "I4/mmm WSi₂(110) on P4/mmm CoPt(101)", "family": "joints between two conductors", "design": {"substrate": "CoPt", "film": "WSi2", "fit": 1}, "method": "One abrupt interface between two stoichiometric slabs in vacuum, at 0 K, with the film strained to the substrate. Indices are on the axes of each space group's standard setting. Each crystal was relaxed beforehand in r²SCAN+rVV10 in VASP. The learned potential PET-MAD ranked its faces and endings, and with D3 chose the arrangement, and but for magnetic metals and some other magnets set the film's thinning and inner displacements and each slab's far face, which DFT holds as they are. r²SCAN+rVV10 in our DFT code (PAW, 480 eV, dipole correction) relaxed up to 6 Å on each side of the interface, and the same atoms of each slab alone, for up to three pairs of endings. The values are those of the pair with the highest work of separation less the cost of its two cuts, which is the potential's less what the bare slabs gain in DFT.", "check_against_measurements": {"summary": "The works were compared with published values for 30 pairs. The 6 pairs of solid elements, whose values rest on estimated surface energies, were 0.27 J/m² off (root mean square), but the 24 of a metal on a carbide, nitride or boride, mostly measured as liquid drops and then raised by 28% (the median by which the solid metals' calculated surface energies exceed their liquids' measured surface tensions), were 1.3 J/m² too high on average, and their differences hardly beat predicting none (1.15 against 1.26 J/m²). The work functions of 41 faces, nearly all of elements, were 0.31 eV off, and 0.11 eV too low on average. Works between other compounds, and the distance, are unchecked. About a fifth of the library was added after this comparison: most of its magnets, ordered alloys and semimetals, every crystal of over 24 atoms, and those with Pr, Nd or a noble gas.", "properties": {"work of separation": {"bar": "missed, with an error in a change of 1.18 J/m², against a bar of 0.45 and 1.44 for predicting no change", "least_change_taken_as_resolved": "1.45 J/m²"}, "contact potential": {"bar": "missed, with an error in a change of 0.41 eV, against a bar of 0.30 and 0.82 for predicting no change", "least_change_taken_as_resolved": "0.45 eV"}}}, "warnings": ["Nothing tests how far the two crystals would react in time, or whether this interface could be grown. Other faces, endings or oxygen contents can give very different values."], "substrate": {"formula": "CoPt", "space_group": "P4/mmm", "lattice_lengths_A": [2.672, 2.672, 3.711], "face": "(101)", "cells_in_the_ending": 1, "outer_planes_before_relaxing": "CoPt, CoPt at 2.2 Å", "on_the_relaxed_bare_face": "each element's outermost atom lies at a depth of 0.0 Å for Pt and 0.1 Å for Co", "bare_work_function_eV": 5.13}, "film": {"formula": "WSi2", "space_group": "I4/mmm", "lattice_lengths_A": [3.204, 3.204, 7.795], "face": "(110)", "cells_in_the_ending": 1, "outer_planes_before_relaxing": "WSi₂, WSi₂ at 2.3 Å", "on_the_relaxed_bare_face": "each element's outermost atom lies at a depth of 0.0 Å for Si and 0.2 Å for W", "note": "The lattice lengths are the unstrained crystal's, and the bare levels the strained film's.", "bare_work_function_eV": 4.3}, "fit": "2 cells of WSi₂(110) on 3 of CoPt(101), with [1-11] along [10-1], in 36.7 Å² and 72 atoms; the film is strained by +2.4% and +1.4% in the plane and −0.4% along its normal", "values": {"work_of_separation_J_per_m2": 4.34, "shortest_distance_across_A": 2.46, "contact_potential_eV": -0.83}, "standard_errors": {}, "definitions": {"work_of_separation_J_per_m2": "The energy to part the interface into two relaxed slabs, with the film still strained.", "shortest_distance_across_A": "The shortest distance between an atom of the substrate and one of the film.", "contact_potential_eV": "The film's work function less the substrate's, on the bare faces that join."}, "search": ["the learned potential PET-MAD, with D3's dispersion, relaxed 32 placings, and has a work of separation of 5.18 J/m² for this one", "CoPt ends, before relaxing and in one cell of its face, in CoPt, CoPt at 2.2 Å", "WSi₂ ends, before relaxing and in one cell of its face, in WSi₂, WSi₂ at 2.3 Å", "CoPt's (101) is (111) on the fcc-like axes that are often used for it", "the potential has no spin, and was given Ni in place of Co", "in the search, ferromagnetic CoPt kept its bulk's structure throughout"], "other_endings": [], "bonding": "shortest distance across 2.46 Å (Si–Pt, the film's atom first); contacts within 1.17 times their covalent radii and 0.7 Å of both atoms' shortest: Si–Pt 16.4 per nm² at 2.46–2.64 Å, Si–Co 16.4 per nm² at 2.46–2.77 Å, W–Co 8.2 per nm² at 2.62–2.73 Å, W–Pt 8.2 per nm² at 2.69–2.75 Å", "structure": {"cell_A": [[0.0, 4.573, 0.0], [-8.016, 0.0, 0.0], [0.0, 0.0, 38.4]], "symbols": "Co Pt Co Pt Co Pt Co Pt Co Pt Co Pt Co Pt Co Pt Co Pt Co Pt Co Pt Co Pt Co Pt Co Pt Co Pt Co Pt Co Pt Co Pt W Si Si W Si Si W Si Si W Si Si W Si Si W Si Si W Si Si W Si Si W Si Si W Si Si W Si Si W Si Si", "substrate_atoms": 36, "positions_from_the_learned_potential_A": [[-5.34, 1.34, 7.14], [-4.01, 3.63, 7.14], [-5.34, 2.9, 9.31], [-4.01, 0.62, 9.31], [-5.34, 4.46, 11.48], [-4.01, 2.18, 11.48], [-5.34, 1.45, 13.65], [-4.01, 3.74, 13.65], [-5.34, 3.01, 15.81], [-4.01, 0.73, 15.81], [-5.34, 0.0, 17.98], [-4.01, 2.29, 17.98], [-2.67, 1.34, 7.14], [-1.34, 3.63, 7.14], [-2.67, 2.9, 9.31], [-1.34, 0.62, 9.31], [-2.67, 4.46, 11.48], [-1.34, 2.18, 11.48], [-2.67, 1.45, 13.65], [-1.34, 3.74, 13.65], [-2.67, 3.01, 15.81], [-1.34, 0.73, 15.81], [-2.67, 0.0, 17.98], [-1.34, 2.29, 17.98], [0.0, 1.34, 7.14], [-6.68, 3.63, 7.14], [0.0, 2.9, 9.31], [-6.68, 0.62, 9.31], [0.0, 4.46, 11.48], [-6.68, 2.18, 11.48], [0.0, 1.45, 13.65], [-6.68, 3.74, 13.65], [0.0, 3.01, 15.81], [-6.68, 0.73, 15.81], [0.0, 0.0, 17.98], [-6.68, 2.29, 17.98], [-1.97, 0.42, 31.12], [-0.61, 2.68, 31.26], [-3.33, 2.74, 31.26], [-3.97, 3.85, 28.94], [-2.63, 1.56, 29.01], [-1.31, 3.86, 29.01], [-1.97, 0.42, 26.74], [-0.63, 2.7, 26.74], [-3.32, 2.72, 26.74], [-3.98, 3.85, 24.51], [-2.63, 1.55, 24.5], [-1.31, 3.86, 24.5], [-1.97, 0.42, 22.29], [-0.64, 2.71, 22.26], [-3.31, 2.71, 22.25], [-3.95, 3.9, 20.14], [-2.65, 1.55, 19.99], [-1.31, 3.87, 19.93], [-5.98, 2.71, 31.12], [-4.62, 0.4, 31.26], [-7.34, 0.45, 31.26], [-7.98, 1.57, 28.94], [-6.64, 3.85, 29.01], [-5.32, 1.57, 29.01], [-5.98, 2.71, 26.74], [-4.64, 0.41, 26.74], [-7.32, 0.43, 26.74], [-7.98, 1.57, 24.51], [-6.64, 3.84, 24.51], [-5.32, 1.58, 24.5], [-5.98, 2.71, 22.27], [-4.65, 0.43, 22.27], [-7.32, 0.41, 22.28], [-7.97, 1.54, 20.16], [-6.64, 3.88, 19.93], [-5.33, 1.53, 19.99]], "relaxed_positions_A": [[-5.34, 1.34, 7.14], [-4.01, 3.63, 7.14], [-5.34, 2.9, 9.31], [-4.01, 0.62, 9.31], [-5.34, 4.46, 11.48], [-4.01, 2.18, 11.48], [-5.36, 1.44, 13.65], [-4.01, 3.72, 13.64], [-5.33, 2.97, 15.78], [-4.01, 0.72, 15.8], [-5.34, -0.13, 17.9], [-4.03, 2.14, 18.1], [-2.67, 1.34, 7.14], [-1.34, 3.63, 7.14], [-2.67, 2.9, 9.31], [-1.34, 0.62, 9.31], [-2.67, 4.46, 11.48], [-1.34, 2.18, 11.48], [-2.66, 1.43, 13.64], [-1.34, 3.72, 13.64], [-2.68, 2.98, 15.8], [-1.34, 0.68, 15.79], [-2.65, -0.13, 17.92], [-1.33, 2.24, 17.96], [0.0, 1.34, 7.14], [-6.68, 3.63, 7.14], [0.0, 2.9, 9.31], [-6.68, 0.62, 9.31], [0.0, 4.46, 11.48], [-6.68, 2.18, 11.48], [0.0, 1.43, 13.64], [-6.68, 3.73, 13.64], [-0.01, 2.96, 15.78], [-6.68, 0.68, 15.81], [-0.02, -0.01, 18.02], [-6.69, 2.29, 17.95], [-1.95, 0.47, 31.22], [-0.6, 2.73, 31.36], [-3.31, 2.78, 31.36], [-3.96, 3.9, 29.04], [-2.62, 1.61, 29.11], [-1.29, 3.91, 29.11], [-1.95, 0.47, 26.85], [-0.61, 2.74, 26.85], [-3.3, 2.77, 26.85], [-3.96, 3.9, 24.6], [-2.62, 1.6, 24.59], [-1.3, 3.91, 24.6], [-1.97, 0.47, 22.36], [-0.63, 2.75, 22.35], [-3.3, 2.78, 22.32], [-3.95, 3.98, 20.15], [-2.61, 1.62, 20.07], [-1.29, 3.9, 20.02], [-5.96, 2.76, 31.22], [-4.6, 0.45, 31.36], [-7.32, 0.5, 31.36], [-7.96, 1.62, 29.04], [-6.62, 3.9, 29.11], [-5.3, 1.62, 29.11], [-5.96, 2.76, 26.85], [-4.62, 0.46, 26.85], [-7.31, 0.48, 26.85], [-7.96, 1.61, 24.6], [-6.62, 3.89, 24.6], [-5.3, 1.62, 24.59], [-5.97, 2.76, 22.35], [-4.63, 0.47, 22.34], [-7.31, 0.46, 22.36], [-7.97, 1.6, 20.22], [-6.66, 3.89, 20.01], [-5.38, 1.57, 20.08]], "largest_force_eV_per_A": 0.073}, "run_times": ["structure search with the learned potential PET-MAD and D3 (72 atoms): 96 s on 16 vCPUs (AMD EPYC).", "r²SCAN+rVV10 relaxation of a slab in our DFT code, 2 runs (36 to 72 atoms): 43 to 650 s each on 16 vCPUs (AMD EPYC, Intel Xeon).", "r²SCAN+rVV10 single point of a slab in our DFT code, 3 runs (36 to 72 atoms): 83 to 390 s each on 16 vCPUs (AMD EPYC, Intel Xeon).", "r²SCAN+rVV10 relaxation of a slab in our DFT code (36 atoms): 92 s on 16 vCPUs (AMD EPYC)."]}